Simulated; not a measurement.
{"formula": "Ba3Au3Zn", "space_group": "C2/m", "property": "relaxed structure and formation energy", "method": {"name": "r²SCAN", "program": "dft", "known_error": "On alloys and other crystals with few anions or none in our tests, it missed measured formation enthalpies by 0.05 eV per atom and volumes by 1.5% on average. Its competing phases and elements may have used any of our builds. Put on one zero, their energies agreed within 0.13 meV per atom in nine of ten, but about one magnetic run in fifty ended in another state."}, "notes": ["A learned potential took the relaxation's first steps, and DFT finished it. No distortion of lower symmetry was looked for, except any that an order of spins or orbitals brings, so the crystal may be unstable against one.", "The values with spin–orbit coupling rest on a further run, with no atom moved. All the others leave it out.", "The hull is built from a list of measured and predicted phases of these elements, in the same method. Most of those were relaxed by a learned potential and then loosely by DFT, which in a few left the potential's cell as it was.", "In our tests the cohesive energies of 22 transition metals missed by 0.4 eV per atom on average, and a compound carries its elements' errors in proportion.", "The states at the Fermi level are averaged over about 0.1 eV.", "A label such as Ba1 counts that element's sites, in the structure's order.", "The formation energy is relative to bcc Ba, fcc Au and hcp Zn.", "Our list of phases has no other structure of this formula, so none was compared."], "values": {"formation_energy_eV_per_atom": -0.69, "energy_above_hull_meV_per_atom": 13, "cohesive_energy_eV_per_atom": 3.24, "band_gap_eV": 0.0, "states_at_fermi_level_per_eV_per_atom": 0.66, "unenhanced_sommerfeld_coefficient_mJ_per_K2_per_mol_of_atoms": 1.55, "density_g_per_cm3": 8.07, "volume_Å3_per_atom": 31.4, "magnetic_order": "none", "formation_energy_with_spin_orbit_eV_per_atom": -0.689, "band_gap_with_spin_orbit_eV": 0.0, "states_at_fermi_level_with_spin_orbit_per_eV_per_atom": 0.67, "dimensions_of_bonding": 3, "is_polar": false, "nearest_neighbours_Å": {"Au–Zn": 2.61, "Au–Au": 2.94, "Ba–Au": 3.37, "Ba–Zn": 3.44}, "neighbours": {"Ba1": "6 Au at 3.37 to 3.56 Å, 2 Zn at 3.44 Å and 3 Ba (1 at 4.03 and 2 at 4.30 Å)", "Ba2": "7 Au at 3.41 to 3.54 Å and 6 Ba at 4.03 to 4.40 Å", "Ba3": "4 Zn (2 at 3.44, 1 at 3.53 and 1 at 3.54 Å) and 7 Au at 3.46 to 3.53 Å", "Au1": "2 Zn at 2.61 Å (121° apart), 1 Au at 2.94 Å and 6 Ba at 3.37 to 3.53 Å", "Au2": "1 Zn at 2.71 Å, 1 Au at 3.25 Å and 7 Ba at 3.40 to 3.56 Å", "Au3": "2 Au at 3.05 and 3.25 Å and 7 Ba at 3.39 to 3.47 Å", "Zn": "3 Au (2 at 2.61 and 1 at 2.71 Å) and 6 Ba (4 at 3.44, 1 at 3.53 and 1 at 3.54 Å)"}, "lowest_mixture_of_other_formulas": [{"formula": "BaAu", "space_group": "Pnma", "share_of_atoms": 0.694, "formation_energy_eV_per_atom": -0.789, "structure_is_from": "the Materials Project"}, {"formula": "Ba3Au4Zn2", "space_group": "C2/m", "share_of_atoms": 0.184, "formation_energy_eV_per_atom": -0.676, "structure_is_from": "Alexandria"}, {"formula": "BaZn5", "space_group": "Cmcm", "share_of_atoms": 0.122, "formation_energy_eV_per_atom": -0.26, "structure_is_from": "the Materials Project"}], "energy_above_that_mixture_meV_per_atom": 13}, "structure": {"cell": {"a": 12.142, "b": 4.547, "c": 16.82, "beta": 108.79}, "sites": [["Ba", "4i", 0.0338, 0, 0.2737], ["Ba", "4i", 0.1705, 0, 0.5794], ["Ba", "4i", 0.3283, 0, 0.9007], ["Au", "4i", 0.0624, 0, 0.9382], ["Au", "4i", 0.319, 0, 0.2573], ["Au", "4i", 0.454, 0, 0.5745], ["Zn", "4i", 0.3923, 0, 0.1215]], "relaxed_in": "r²SCAN", "before_relaxation": {"source": "a calculated one from the Alexandria database", "space_group": "C2/m", "cell": {"a": 12.262, "b": 4.63, "c": 16.893, "beta": 109.49}, "sites": [["Ba", "4i", 0.0332, 0, 0.2728], ["Ba", "4i", 0.1717, 0, 0.5789], ["Ba", "4i", 0.3302, 0, 0.8993], ["Au", "4i", 0.0657, 0, 0.9403], ["Au", "4i", 0.3191, 0, 0.2592], ["Au", "4i", 0.4564, 0, 0.576], ["Zn", "4i", 0.388, 0, 0.1198]]}}, "notes_on_the_results": {"notes": ["The relaxed crystal is itself among the listed phases, one from Alexandria.", "No lower state came from starting with parallel or opposed spins."]}, "run_times": {"relaxation_and_ground_state": ["The learned potential PET-MAD, first guess at the structure, which DFT may not use (14 atoms): 11 s on 4 vCPUs (AMD EPYC).", "r²SCAN single point (14 atoms, 25 k-points, spin-polarised): 37 s on 4 vCPUs (AMD EPYC).", "r²SCAN single point, 11 runs: from 9 s (14 atoms, 96 k-points, light settings) to 40 s (28 atoms, 48 k-points, spin-polarised, light settings) on 16 vCPUs (AMD EPYC), summing to 3.6 min.", "r²SCAN relaxation (14 atoms, 108 k-points, 4 steps): 19 s on 16 vCPUs (AMD EPYC).", "r²SCAN single point with band energies (14 atoms, 120 k-points, bands at 168 k-points): 40 s on 16 vCPUs (AMD EPYC).", "r²SCAN single point with density of states (14 atoms, 54 k-points, 432-point k-mesh for the density of states): 18 s on 16 vCPUs (AMD EPYC).", "r²SCAN+SOC single point with density of states (14 atoms, 54 k-points, 432-point k-mesh for the density of states): 78 s on 16 vCPUs (AMD EPYC).", "Together these used 1.7 vCPU-hours."]}}